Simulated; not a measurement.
{"formula": "CaY2O4", "space_group": "Fd-3m", "property": "orbital make-up of the electronic states", "method": {"name": "r²SCAN, with Löwdin's projections of the states", "program": "our DFT code", "known_error": "In our tests on 61 crystals, our DFT code and VASP agreed within 0.05 eV on a centre and 1 point on a share nine times in ten, but another choice of orbitals often changes a share by 10 to 60% of itself, and typically moves a centre by 0.1 eV, or by 0.3 for an early metal's d and 0.7 for a metal's p."}, "notes": ["Our DFT code projects the states on free atoms' orbitals, made orthogonal by Löwdin's method, and our own script averages over energy, so counts and shares are approximate.", "A shell's centre is the mean energy of the middle 80% of its filled states, over all its element's atoms, and its marks are the means around their 10% and 90% points. Its count includes its share of the bonds, so a formally empty shell has one too.", "What a shell has below the lowest energy that is counted, as in the 2s bands of N, O and F, is left out, so its count can be short.", "Energies are from the valence-band top, and states are counted down to −12 eV. A shell may have gaps between its marks, so its centre is a mean and needn't be a level. Weight in a distant band can pull a mark far out, and the centre too.", "The shares of the highest filled and the lowest empty state are means over any states that are degenerate with them. Those within 0.3 eV can differ, since a flatter band nearby can outweigh that state.", "The rest of the states lies in shells that aren't named, such as most elements' outer s, or in no orbital, as between the atoms. Most metals' empty p shells aren't projected on, so their neighbours' counts and shares take in part of that weight.", "The empty d shell of Ca is projected on for the shares, and not for the counts.", "The d shells of Ca and Y are wide enough to take in part of the neighbours' states, so their weight in the filled states can be too high.", "The remaining notes are on the crystal's structure and ground state.", "The gap in r²SCAN is typically 20 to 30% too narrow, by our tests."], "structure": {"origin_choice": 2, "cell": {"a": 9.6}, "sites": [["Ca", "8a", 0.125, 0.125, 0.125], ["Y", "16d", 0.5, 0.5, 0.5], ["O", "32e", 0.263, 0.263, 0.263]], "relaxed_in": "r²SCAN", "starting_structure": "a calculated one from the Materials Project"}, "values": {"filled_shells": {"Y 4d": {"electrons_per_atom": 1.2, "centre_eV": -1.67, "lower_mark_eV": -2.4, "upper_mark_eV": -0.8}, "O 2p": {"electrons_per_atom": 5.1, "centre_eV": -1.14, "lower_mark_eV": -2.1, "upper_mark_eV": -0.3}}, "shares_within_0.3_eV_of_the_valence_band_top_percent": {"O 2p": 95, "Y 4d": 1, "Ca 3d": 1, "the rest": 3}, "shares_within_0.3_eV_of_the_conduction_band_bottom_percent": {"Y 4d": 71, "Ca 3d": 11, "O 2p": 5, "the rest": 13}, "shares_of_the_highest_filled_state_percent": {"O 2p": 97, "the rest": 3}, "shares_of_the_lowest_empty_state_percent": {"Y 4d": 84, "Ca 3d": 13, "O 2p": 3, "the rest": 1}}, "ground_state": {"method": "r²SCAN", "program": "our DFT code", "energy_above_hull_meV_per_atom": 57, "magnetic_order": "none"}, "run_times": {"this_property": ["Our DFT code, r²SCAN single point with density of states, 2 runs (14 atoms, 5×5×5 k-mesh, 10×10×10 k-mesh for the density of states): 6 to 7 s each on 16 vCPUs (AMD EPYC).", "Of these, the runs added for the analysis of the shells (methods run: r²SCAN) used 96 vCPU-seconds.", "Of these, the runs added for the analysis of the band edges (methods run: r²SCAN) used 1.9 vCPU-minutes.", "A calculation may also rest on runs that weren't added for it."]}}